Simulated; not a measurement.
{"series": "Capture at the (0/-1) level of Tc on a cation's site, in several hosts", "what_changes": "the host", "about": "These values are gathered from the members' own records, and the series may have further members that aren't given here. A pair of members is compared in the methods that have both. The methods disagree on it if two put it in opposite orders, each by more than any stated margin, and it's otherwise too close to tell if one is within that margin. Signs are counted likewise. A percentage is null where the mean size is within the margin. Agreement between methods doesn't show that they're right.", "quantities": [{"quantity": "the level above the valence band, in eV", "methods_and_checks": ["DFT, in supercells of 120 to 224 sites, with the screened hybrid HSE06, r²SCAN with 1/ε∞ of exact exchange (DD-r²SCAN), the middle-range hybrid HISS and plain r²SCAN. Each has its own band edges and its own curves, along the line between the two charges' minima. A small v is a vacancy. HSE06's levels passed their lab check, missing 55 measured ones, mostly in Si, Ge and GaN, by 0.13 eV on average (10% of the gap), while HISS's and r²SCAN's failed it. HSE06's differences within a host missed by 0.14 eV, nearly their own mean size, its only three in oxides were about 0.4 eV too shallow, and no gate oxide or silicon nitride was checked."], "members": [{"member": "Tc_Ga in zinc-blende GaP", "HSE06": 1.71, "DD-r²SCAN": 1.73, "HISS": 1.89, "r²SCAN": 1.45}, {"member": "Tc_Ti in tetragonal SrTiO₃", "note": "Its own record has further notes. It's outside the gap in r²SCAN.", "HSE06": 3.27, "DD-r²SCAN": 3.56, "HISS": 3.81, "r²SCAN": 2.39}, {"member": "Tc_Ti in rutile TiO₂", "note": "Its own record has further notes. It's outside the gap in r²SCAN.", "HSE06": 2.95, "DD-r²SCAN": 3.06, "HISS": 3.53, "r²SCAN": 2.22}, {"member": "Tc_Ge in rutile GeO₂", "note": "It's outside the gap in r²SCAN.", "HSE06": 3.53, "DD-r²SCAN": 4.21, "HISS": 4.09, "r²SCAN": 2.8}, {"member": "Tc_Zr in monoclinic ZrO₂", "HSE06": 3.9, "DD-r²SCAN": 4.36, "HISS": 4.35, "r²SCAN": 3.34}, {"member": "Tc_Hf in monoclinic HfO₂", "HSE06": 3.9, "DD-r²SCAN": 4.41, "HISS": 4.35, "r²SCAN": 3.33}, {"member": "Tc_Si in β-Si₃N₄", "HSE06": 3.1, "DD-r²SCAN": 3.67, "HISS": 3.51, "r²SCAN": 2.62}, {"member": "Tc_Mg in rock-salt MgO", "note": "Its own record has further notes.", "HSE06": 5.22, "DD-r²SCAN": 6.44, "HISS": 5.97, "r²SCAN": 4.49}, {"member": "Tc_Si in α-quartz SiO₂", "note": "Its own record has further notes.", "HSE06": 4.98, "DD-r²SCAN": 6.29, "HISS": 5.44, "r²SCAN": 4.27}, {"member": "Tc_Al in α-Al₂O₃", "HSE06": 5.46, "DD-r²SCAN": 6.55, "HISS": 6.08, "r²SCAN": 4.78}], "agreement": {"margin": 0.03, "all methods": {"on_each_member's_sign": {"agree": 10, "disagree": 0}, "on_each_pair's_order": {"agree": 42, "disagree": 1, "too_close_to_tell": 2}}, "DD-r²SCAN against HSE06": {"on_each_member's_sign": {"agree": 10, "disagree": 0}, "on_each_pair's_order": {"agree": 43, "disagree": 1, "too_close_to_tell": 1}, "mean_difference": 0.626, "mean_absolute_difference_as_percent_of_the_mean_size": 16.5, "mean_absolute_difference_in_changes_between_members_as_percent_of_their_mean_size": 39.3}, "HISS against HSE06": {"on_each_member's_sign": {"agree": 10, "disagree": 0}, "on_each_pair's_order": {"agree": 43, "disagree": 0, "too_close_to_tell": 2}, "mean_difference": 0.5, "mean_absolute_difference_as_percent_of_the_mean_size": 13.2, "mean_absolute_difference_in_changes_between_members_as_percent_of_their_mean_size": 12.5}, "r²SCAN against HSE06": {"on_each_member's_sign": {"agree": 10, "disagree": 0}, "on_each_pair's_order": {"agree": 43, "disagree": 1, "too_close_to_tell": 1}, "mean_difference": -0.633, "mean_absolute_difference_as_percent_of_the_mean_size": 16.6, "mean_absolute_difference_in_changes_between_members_as_percent_of_their_mean_size": 14.2}}}, {"quantity": "the mean of the two charges' relaxation energies, in eV", "methods_and_checks": ["DFT, in supercells of 120 to 224 sites, with the screened hybrid HSE06, r²SCAN with 1/ε∞ of exact exchange (DD-r²SCAN), the middle-range hybrid HISS and plain r²SCAN. Each has its own band edges and its own curves, along the line between the two charges' minima. A small v is a vacancy. These missed their lab check: 20 in HSE06, mostly in GaN, were too large by 0.17 eV on average (53% of their mean), as an offset and not a factor, though changes within a host were good to 28%."], "members": [{"member": "Tc_Ga in zinc-blende GaP", "HSE06": 0.18, "DD-r²SCAN": 0.18, "HISS": 0.2, "r²SCAN": 0.16}, {"member": "Tc_Ti in tetragonal SrTiO₃", "note": "Its own record has further notes. HSE06's, DD-r²SCAN's and HISS's rest on an extended curve.", "HSE06": 0.64, "DD-r²SCAN": 0.58, "HISS": 0.83, "r²SCAN": 0.38}, {"member": "Tc_Ti in rutile TiO₂", "note": "Its own record has further notes. HSE06's, DD-r²SCAN's and r²SCAN's rest on an extended curve.", "HSE06": 0.87, "DD-r²SCAN": 0.83, "HISS": 0.94}, {"member": "Tc_Ge in rutile GeO₂", "HSE06": 0.68, "DD-r²SCAN": 0.73, "HISS": 0.76}, {"member": "Tc_Zr in monoclinic ZrO₂", "HSE06": 0.83, "DD-r²SCAN": 0.85, "HISS": 0.93, "r²SCAN": 0.71}, {"member": "Tc_Hf in monoclinic HfO₂", "HSE06": 0.85, "DD-r²SCAN": 0.89, "HISS": 0.94, "r²SCAN": 0.77}, {"member": "Tc_Si in β-Si₃N₄", "DD-r²SCAN": 0.69, "HISS": 0.72, "r²SCAN": 0.64}, {"member": "Tc_Mg in rock-salt MgO", "note": "Its own record has further notes.", "HSE06": 1.19, "DD-r²SCAN": 1.25, "HISS": 1.25, "r²SCAN": 1.15}, {"member": "Tc_Si in α-quartz SiO₂", "note": "Its own record has further notes.", "HSE06": 1.59, "r²SCAN": 1.48}, {"member": "Tc_Al in α-Al₂O₃", "HSE06": 1.08, "r²SCAN": 1.05}]}, {"quantity": "the classical barrier to capturing an electron, in eV, where the level is in the gap and the curves give one under 2.5", "methods_and_checks": ["DFT, in supercells of 120 to 224 sites, with the screened hybrid HSE06, r²SCAN with 1/ε∞ of exact exchange (DD-r²SCAN), the middle-range hybrid HISS and plain r²SCAN. Each has its own band edges and its own curves, along the line between the two charges' minima. A small v is a vacancy. These missed their lab check: half of 16 in HSE06 were 0.12 to 2.3 eV where the measured activation energy is under 0.09, so a high one doesn't show that the real capture is slow."], "members": [{"member": "Tc_Ga in zinc-blende GaP", "note": "HSE06's, DD-r²SCAN's, HISS's and r²SCAN's rest on an extended curve."}, {"member": "Tc_Ti in tetragonal SrTiO₃", "note": "Its own record has further notes. DD-r²SCAN's rests on an extended curve.", "DD-r²SCAN": 0.06}, {"member": "Tc_Ti in rutile TiO₂", "note": "Its own record has further notes. HSE06's and DD-r²SCAN's rest on an extended curve.", "HSE06": 0.04, "DD-r²SCAN": 0.05, "HISS": 0.03}, {"member": "Tc_Ge in rutile GeO₂", "HSE06": 0.07, "DD-r²SCAN": 0.0, "HISS": 0.01}, {"member": "Tc_Zr in monoclinic ZrO₂", "note": "DD-r²SCAN's and r²SCAN's rest on an extended curve.", "r²SCAN": 0.01}, {"member": "Tc_Hf in monoclinic HfO₂", "note": "HSE06's, DD-r²SCAN's and HISS's rest on an extended curve.", "r²SCAN": 0.09}, {"member": "Tc_Si in β-Si₃N₄"}, {"member": "Tc_Mg in rock-salt MgO", "note": "Its own record has further notes.", "HSE06": 0.0, "HISS": 0.07, "r²SCAN": 0.0}, {"member": "Tc_Si in α-quartz SiO₂", "note": "Its own record has further notes. HSE06's and HISS's rest on an extended curve."}, {"member": "Tc_Al in α-Al₂O₃"}]}, {"quantity": "the classical barrier to capturing a hole, in eV, where the level is in the gap and the curves give one under 2.5", "methods_and_checks": ["DFT, in supercells of 120 to 224 sites, with the screened hybrid HSE06, r²SCAN with 1/ε∞ of exact exchange (DD-r²SCAN), the middle-range hybrid HISS and plain r²SCAN. Each has its own band edges and its own curves, along the line between the two charges' minima. A small v is a vacancy. These missed their lab check: half of 16 in HSE06 were 0.12 to 2.3 eV where the measured activation energy is under 0.09, so a high one doesn't show that the real capture is slow."], "members": [{"member": "Tc_Ga in zinc-blende GaP", "note": "HSE06's is over 2.5."}, {"member": "Tc_Ti in tetragonal SrTiO₃", "note": "Its own record has further notes. HSE06's is over 2.5."}, {"member": "Tc_Ti in rutile TiO₂", "note": "Its own record has further notes."}, {"member": "Tc_Ge in rutile GeO₂", "note": "HSE06's is over 2.5."}, {"member": "Tc_Zr in monoclinic ZrO₂", "note": "HSE06's is over 2.5."}, {"member": "Tc_Hf in monoclinic HfO₂", "note": "HSE06's is over 2.5."}, {"member": "Tc_Si in β-Si₃N₄", "note": "HSE06's and r²SCAN's rest on an extended curve."}, {"member": "Tc_Mg in rock-salt MgO", "note": "Its own record has further notes. HSE06's is over 2.5. r²SCAN's rests on an extended curve."}, {"member": "Tc_Si in α-quartz SiO₂", "note": "Its own record has further notes. HSE06's and r²SCAN's rest on an extended curve."}, {"member": "Tc_Al in α-Al₂O₃", "note": "HSE06's is over 2.5."}]}]}